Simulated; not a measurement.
{"formula": "Sc2Ge2O7", "space_group": "C2/m", "property": "point defect", "of": {"defect": "interstitial H"}, "method": {"name": "DD-RSH-CAM supercell at one k-point, with the atoms held where r²SCAN left them after a search in PBEsol, and corrected for its size", "program": "VASP 6.6.1, with our DFT code for the band gap and the permittivities, and pydefect 0.10.1 for the correction", "known_error": "Hydrogen's levels were 0.13 eV from measured ones on average in eight semiconductors, though in wide gaps it came out deep where a shallow state is also seen."}, "notes": ["Charges from +1 to −1 were calculated, in a supercell of 66 atoms whose images lie 9.8 Å apart. There, at one mean-value k-point, away from Γ, VASP relaxed eleven defect structures with PBEsol, and then, with r²SCAN, the best at each charge that the defect held. A relaxation stops, often at its first step in the second functional, once it is predicted to gain under 4 meV more in the first or 8 meV in the second, and that gain is counted. One that runs out of steps may have up to 50 meV left. The size correction (after Kumagai and Oba) uses a static permittivity of 12 to 43 by axis.", "VASP then ran DD-RSH-CAM on four of the defect's structures and on the perfect cell, with the atoms held. Those are the states that were stable in r²SCAN or might become so, and the hybrid hasn't tested any other charge. The valence-band top is the perfect cell's highest level, moved by r²SCAN's step from its k-point to the true top, and the gap of 8.0 eV is DD-RSH-CAM's by our DFT code. DD-RSH-CAM's share of exact exchange falls from 100% at short range to 28% at long range, which is the inverse of the crystal's electronic permittivity, and is half way between at 0.3 Å.", "Only its likeliest places were calculated, so a lower one may have been missed. Only the nearest neighbours are listed, so longer bonds may be left out.", "In our tests on nine oxides of Zn, Cd or main-group metals, DD-RSH-CAM's gap was always wider than the measured one, by 0.7 eV on average. So this gap may be too wide, and levels may lie nearer one edge or both than is given.", "The remaining notes are on the crystal's structure and ground state.", "The gap in r²SCAN is typically 20 to 30% too narrow, by our tests."], "caution": "Some of these results are doubtful; see the notes after them.", "values": {"host_band_gap_eV": 8.04, "stable_charges": [1, -1], "transition_levels": [{"charges": "+1/-1", "above_valence_band_eV": 5.84, "below_conduction_band_eV": 2.2}]}, "structure": {"cell": {"a": 6.569, "b": 8.696, "c": 4.921, "beta": 102.68}, "sites": [["Sc", "4g", 0, 0.3093, 0], ["Ge", "4i", 0.2369, 0, 0.4039], ["O", "2c", 0, 0, 0.5], ["O", "4i", 0.4128, 0, 0.7296], ["O", "8j", 0.2382, 0.1669, 0.2046]], "relaxed_in": "r²SCAN", "starting_structure": "a calculated one from the Open Quantum Materials Database"}, "ground_state": {"method": "r²SCAN", "program": "our DFT code", "energy_above_hull_meV_per_atom": 11, "magnetic_order": "none"}, "notes_on_the_results": {"notes": ["The perfect crystal gains by a distortion that a defect or a carrier set off in another calculation, so it is probably unstable at 0 K, and these numbers are for the undistorted form.", "As the Fermi level rises through the gap, the defect's charge goes from +1 to −1. (+1/−1) lies 5.84 eV above the valence-band top and 2.20 eV below the conduction-band bottom. It takes more than one electron at once (negative U), and there the charge 0 lies 1.25 eV higher.", "Counting from the valence-band top, the study from r²SCAN's energies, in HSE06's gap of 6.3 eV, has (+1/−1) at 4.26 eV. That puts (+1/−1) 2.08 eV below HSE06's conduction-band bottom.", "At a charge of +1, it has 1 O at 0.99 Å. At a charge of −1, it has 1 Ge at 1.58 Å, and one O atom has moved 1.2 Å away from it.", "At a charge of −1, DD-RSH-CAM leaves a force of 1.0 eV/Å, net of any in the perfect cell, on an atom, so that state might gain up to some tenths of an eV by relaxing.", "At a charge of −1 at least one starting structure didn't settle, or rearranged the whole cell, and is left out.", "The remaining notes are on the crystal's structure and ground state.", "The crystal lies 11 meV per atom above another structure of this formula, one from the Materials Project in space group Fd-3m."]}, "run_times": {"this_property": ["Our DFT code, r²SCAN DFPT permittivity and Born charges with their ground state (11 atoms, 80 k-points, further k-points of its own for the field's response): 8 s on 16 vCPUs (AMD EPYC).", "Our DFT code, RPA@r²SCAN dielectric matrix at one q-point with its ground state (11 atoms, 5 k-points, 1,231 empty bands, 150 eV screening cutoff): 15 s on 16 vCPUs (AMD EPYC).", "Our DFT code, DD-RSH-CAM single point (11 atoms, 48 k-points): 25 s on 16 vCPUs (AMD EPYC).", "Our DFT code, DD-RSH-CAM's screened stand-in single point with band energies (11 atoms, 48 k-points, bands at 2 k-points): 40 s on 16 vCPUs (AMD EPYC).", "Our DFT code, r²SCAN single point (11 atoms, 80 k-points): 5 s on 4 vCPUs (AMD EPYC).", "Our DFT code, HSE06 single point with band energies (11 atoms, 48 k-points, bands at 2 k-points): 27 s on 16 vCPUs (AMD EPYC).", "Our DFT code, r²SCAN single point with band energies (11 atoms, 144 k-points, bands at 4 k-points): 7 s on 4 vCPUs (AMD EPYC).", "Our DFT code, r²SCAN DFPT Γ-point phonons, permittivity and Born charges with their ground state (11 atoms, 80 k-points, further k-points of its own for the field's response): 20 s on 16 vCPUs (AMD EPYC).", "pydefect, finite-size charge corrections, 20 runs: 2 to 3 s each on 4 vCPUs (AMD EPYC), summing to 47 s.", "Its runs, timed or not, include those on the perfect crystal, and the semilocal search for the defect's structures."]}}